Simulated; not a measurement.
{"material": "amorphous Ga₄₇In₂₉Sn₂₄ oxide", "nominal_atomic_percent": {"Ga": 17.94, "In": 11.07, "O": 61.83, "Sn": 9.16}, "how_its_cells_were_made": "The learned potential PET-MAD-S 1.6 cooled 6 melts of about 99 atoms (starting temperature 3400 to 3800 K) at 76 to 84 K/ps, with its pressure corrected to DFT's, to 45% of their starting temperature, and then to 300 K in a few ps. VASP, in r²SCAN+rVV10 without spin, then relaxed each glass's atoms and volume at 0 K. Springs kept the hot anions from pairing. So fast a quench leaves more disorder than a real glass has, and the composition may really crystallise or unmix.", "cell": "Number 1 of 6. One cell's values scatter about the glass's.", "atoms_in_the_cell": {"Ga": 17, "In": 11, "O": 60, "Sn": 9}, "structure": {"method": "A learned potential's quench, last relaxed in r²SCAN+rVV10 by our DFT code.", "cubic_cell_side_angstrom": 10.73, "positions_angstrom": {"Ga": [[7.23, 2.22, 9.3], [3.9, 8.47, 3.83], [0.92, 7.47, 3.02], [6.23, 2.78, 6.24], [0.65, 4.82, 3.47], [1.34, 5.52, 0.13], [3.27, 1.8, 6.82], [1.17, 10.56, 4.91], [5.54, 7.54, 9.42], [7.43, 1.33, 3.83], [3.96, 3.77, 4.25], [2.3, 8.46, 9.35], [2.84, 3.26, 1.79], [8.56, 0.31, 6.35], [0.05, 9.87, 7.99], [10.38, 8.0, 10.7], [0.07, 1.94, 7.1]], "In": [[4.07, 6.36, 6.92], [9.07, 4.16, 5.91], [1.08, 7.46, 6.12], [1.74, 4.14, 7.98], [8.92, 10.08, 1.75], [4.01, 6.29, 1.53], [4.87, 4.07, 9.49], [8.28, 7.61, 6.92], [7.55, 6.97, 1.24], [1.79, 10.22, 1.53], [10.57, 2.02, 10.41]], "O": [[10.48, 4.05, 7.44], [10.24, 3.51, 4.07], [4.93, 4.75, 2.82], [1.87, 9.09, 7.56], [10.59, 6.39, 9.89], [3.82, 2.26, 3.01], [3.25, 4.53, 0.49], [4.65, 5.21, 5.34], [9.33, 2.87, 1.41], [0.29, 8.58, 1.66], [5.72, 9.28, 10.41], [3.45, 3.08, 8.38], [8.92, 2.89, 9.38], [8.12, 9.41, 5.61], [2.51, 6.97, 10.47], [8.24, 5.26, 0.06], [5.48, 7.5, 3.23], [0.52, 9.17, 9.68], [8.6, 8.46, 0.1], [5.1, 9.4, 5.13], [7.11, 7.0, 5.25], [6.92, 1.16, 5.58], [6.61, 2.37, 2.59], [5.68, 6.66, 0.36], [10.65, 0.44, 1.11], [10.65, 0.13, 6.24], [3.24, 7.8, 5.57], [2.36, 4.21, 3.43], [8.45, 5.58, 7.49], [10.22, 8.12, 7.23], [6.52, 10.54, 3.05], [8.03, 0.45, 0.22], [8.88, 10.38, 8.11], [9.11, 0.72, 3.47], [2.79, 7.4, 2.77], [6.32, 3.18, 10.67], [0.5, 1.07, 8.66], [7.05, 8.17, 8.49], [3.96, 0.39, 7.9], [0.32, 6.32, 4.46], [8.15, 8.38, 2.73], [1.66, 2.62, 6.43], [4.36, 1.35, 0.52], [0.67, 4.05, 9.86], [5.15, 5.88, 8.58], [7.15, 3.98, 5.09], [6.37, 0.64, 8.89], [2.81, 0.24, 5.65], [1.25, 0.73, 3.36], [3.66, 10.0, 2.63], [1.22, 2.61, 1.36], [1.05, 8.81, 4.41], [9.08, 2.11, 6.48], [2.09, 6.03, 7.33], [4.49, 2.6, 5.65], [0.66, 5.79, 1.87], [7.62, 5.36, 2.64], [4.14, 8.28, 8.31], [6.36, 3.23, 7.98], [2.9, 9.87, 10.45]], "Sn": [[4.56, 0.06, 9.78], [10.55, 1.95, 2.73], [3.71, 9.51, 6.67], [6.83, 8.79, 4.22], [9.42, 4.87, 9.13], [7.58, 9.83, 9.56], [4.96, 0.83, 2.32], [6.23, 5.6, 4.12], [7.58, 3.76, 1.38]]}}, "density": {"method": "The volume that VASP's r²SCAN+rVV10 gave after the learned potential's quench.", "known_error": "It was 4% from the measured density (root mean square) in 45 oxide glasses and dense films.", "g_per_cm3": 6.02}, "thermal_conductivity": {"method": "Calculated by the harmonic theory of Allen and Feldman, in r²SCAN+rVV10 without spin, by our plane-wave PAW DFT code. That relaxed the cell's atoms again at its volume, to 0.003 eV/Å, and found its force constants by perturbation theory, at 500 eV and Γ. They were interpolated to 4×4×4 wavevectors, with the long-ranged forces of the Born charges. A mode's diffusivity sums its couplings to the others by the heat flux, and we gave that sum's delta function a Gaussian's standard deviation of 1.1 meV, which is four spacings of the lower half of the modes. The modes have Bose–Einstein statistics, and the structure is frozen at every temperature. Anharmonicity, the long free paths of sound waves, any electrons' heat and a film's interfaces are left out.", "known_error": "It usually reads low, and it failed its check on films. For about 55 bulk oxide glasses at room temperature, it gave a median 0.8 of the measured value, and 0.65 to 1.1 for eight in ten. About a quarter of those were measured as diffusivities, which we multiplied by our own heat capacities. For 19 oxide and nitride films the median was 0.8 too, but that range was 0.5 to 1.6, and it predicted the changes between one laboratory's films no better than assuming none. In–Zn and In–Ga–Zn oxides read 0.45 to 0.75, and no oxide of Hf or Zr could be checked. Other temperatures are nearly unchecked, and the cold values can be much lower still, as Si₃N₄'s was at 100 K.", "at_300_k_w_per_m_k": 0.763, "along_x_y_and_z_at_300_k_w_per_m_k": [0.739, 0.812, 0.737], "by_temperature_w_per_m_k": {"100 K": 0.429, "150 K": 0.563, "200 K": 0.654, "250 K": 0.718, "300 K": 0.763, "400 K": 0.818, "500 K": 0.849, "600 K": 0.867}}, "dielectric_response": {"method": "Perturbation theory in r²SCAN+rVV10 by our DFT code, on a shifted 2×2×2 mesh, with the ions' part from the harmonic modes at Γ. One soft mode can dominate that part in a cell.", "known_error": "These weren't themselves checked against measurements. In 356 oxide cells both constants were a median 2% above those of a method in VASP, whose static constant erred by about 25% against measured oxides. That one was 1.6 to 1.8 times too high for five of nine films with much La or Zr, and only 0.4 to 0.6 of the four highest measured constants, those of Nb₂O₅, SrTa₂O₆, LaLuO₃ and a bismuth borate.", "electronic_dielectric_constant": 4.0, "static_dielectric_constant": 12.9, "mean_born_charges_e": {"Ga": 3.0, "In": 3.27, "O": -2.04, "Sn": 3.97}}, "run_times": ["r²SCAN+rVV10 relaxation, perturbation theory with a field and Allen–Feldman sums in our DFT code (97 atoms): 563 s on 16 vCPUs (AMD EPYC)."]}